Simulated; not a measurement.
{"formula": "ThSe2Cl2", "space_group": "C2/m", "property": "refractive index and optical absorption", "method": {"name": "r²SCAN+rVV10 by independent particles, moved to HSE06's gap, without excitons, local fields, phonons or spin–orbit coupling", "program": "dft", "known_error": "In our tests on 54 crystals with direct gaps over 1.2 eV, it missed the refractive index measured below the gap by 3% on average, while Abbe numbers were about a quarter too high, and absorption near the edge was often only half the measured."}, "notes": ["Local fields would lower the index and the absorption most for light polarised perpendicular to its layers. In our tests on four layered semiconductors, that index less the one within the layers was 0.2 to 0.6 too high, so a large birefringence may be half the real one, and a small one many times too small or of the wrong sign.", "The onsets share the error of HSE06's gap. In our tests on 150 semiconductors to which it gave 1 to 4 eV, HSE06 missed the measured gap by 0.3 eV on average, and was up to about 1 eV too narrow in ionic ones.", "Coordinates of k are in the reciprocal axes of the conventional cell.", "The remaining notes are on the crystal's structure and ground state.", "The gap in r²SCAN+rVV10 is typically 20 to 30% too narrow, by our tests."], "caution": "Some of these results are doubtful; see the notes after them.", "structure": {"cell": {"a": 6.933, "b": 13.336, "c": 6.804, "beta": 110.84}, "sites": [["Th", "4g", 0, 0.1477, 0], ["Se", "4i", 0.1476, 0, 0.3514], ["Se", "4i", 0.3442, 0, 0.1292], ["Cl", "8j", 0.2759, 0.2875, 0.2512]], "relaxed_in": "r²SCAN+rVV10", "starting_structure": "a calculated one from the Open Quantum Materials Database"}, "values": {"refractive_index_at_long_wavelengths": 2.22, "electronic_permittivity": 4.95, "refractive_index_at_589_nm": 2.36, "refractive_index_at_589_nm_by_polarisation": {"at 52° from c": 2.19, "along b": 2.23, "at 31° from a": 2.64}, "birefringence_at_long_wavelengths": 0.323, "birefringence_at_589_nm": 0.45, "abbe_number": null, "onset_of_direct_absorption_at_1_per_μm_eV": 2.51, "onset_above_band_gap_eV": 0.6, "onset_of_direct_absorption_at_10_per_μm_eV": 4.11, "direct_absorption_at_589_nm_per_μm": 0.52, "efficiency_of_an_ideal_solar_cell_0.5_μm_thick_by_direct_absorption_percent": 12.5}, "ground_state": {"method": "r²SCAN+rVV10", "program": "dft", "energy_above_hull_meV_per_atom": 31, "magnetic_order": "none"}, "notes_on_the_results": {"notes": ["Every transition is moved up by 0.64 eV, which makes the least direct gap 2.03 eV, as in HSE06. The band gap in HSE06 is 1.90 eV, and without phonons nothing is absorbed between the two.", "The transition across r²SCAN+rVV10's least direct gap, at a point near k = (0.5, 0, −0.5), is weak: its Kane energy 2|p|²/m is 0.08 eV, as a mean over polarisations. The first transition at that point whose mean Kane energy is 1 eV or more lies 2.50 eV higher.", "Direct absorption that is under 1 per μm, but can still matter in a thick piece, begins at the least direct gap of 2.03 eV.", "Some polarisation reaches 1 per μm at 2.04 eV, but from 2.27 to 2.47 eV none does, and only at 3.62 eV do they all. The first polarisation lies nearly perpendicular to the bc plane and the last along b, 90° apart. In between, the strongest absorption falls back to 0.75 per μm, at 2.44 eV.", "Up to 9 eV, the mean ε₂, smoothed by 0.1 eV, has peaks of 0.86 at 2.8 eV, 5.8 at 4.9 eV and 7.5 at 6.8 eV.", "Light of 589 nm lies above the direct gap, so the index there is the real part of a complex one, which we haven't tested and which can change fast with the wavelength. The mean index rises by 0.1871 from 656 to 486 nm, for an Abbe number of 7.3, which doesn't count, since the crystal absorbs at or near those wavelengths.", "Sunlight (AM1.5G) offers 16.9 mA/cm² above the band gap of 1.90 eV, of which a film 500 nm thick on a mirror, with no reflection at its front, absorbs 8.6 by direct transitions. With only the radiative loss of a perfect absorber with that gap, a film's efficiency would be 12.5%.", "A weaker band lies below the main absorption, and the onset at 1 per μm may be either's.", "The remaining notes are on the crystal's structure and ground state.", "The crystal's relaxation moved far from the starting structure."]}, "run_times": {"this_property": ["HSE06 single point with band energies (10 atoms, 48 k-points, bands at 4 k-points): 32 s on 16 vCPUs (Intel Xeon).", "r²SCAN+rVV10 single point with independent-particle optics (10 atoms, 4×4×4 k-mesh, 135 bands, k·p interpolation between the k-points): 2.1 min on 4 vCPUs (Intel Xeon).", "r²SCAN+rVV10 single point with independent-particle optics (10 atoms, 4×4×4 k-mesh, 1 k-point for the optics, 41 empty bands): 33 s on 4 vCPUs (AMD EPYC).", "Together these used 19 vCPU-minutes."]}}